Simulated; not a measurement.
{"material": "amorphous Tb₂O₃ on 4H-SiC", "family": "amorphous insulators on GaN and silicon carbide", "design": {"channel": "4H-SiC", "host": "Tb", "guest": null, "share": 0.1, "nitrogen": 0}, "what": "one periodic stack of partly crystallised Tb₂O₃ and 4H-SiC(0001), with two interfaces", "formula": "Tb36C120H24O66Si120", "method": "Quenched from the melt with the learned potential PET-MAD, and partly relaxed in r²SCAN (our DFT code) with the channel's inner planes held. The barriers use this stack's line-up, HSE06 edges for the channel, and dielectric-dependent PBE0 edges for the vibrating glass. The channel is two mirrored halves, whose backs are capped with hydrogen and face each other across a gap.", "check_against_measurements": {"summary": "Barriers for holes were compared with 18 photoemission values from three groups, mostly of simple oxides on GaN. A change of insulator within one group's values was 0.63 eV off, against 1.03 eV for predicting no change, but among the metal oxides alone it was hardly better than predicting no change. Barriers for electrons failed the same check (1.6 eV off, no better than no change), and oxynitrides, the interface's own dipole and the other properties are unchecked.", "properties": {"barrier for holes": {"bar": "missed, with an error in a change of 0.63 eV, where 0.5 was allowed and predicting no change gives 1.03", "least_change_taken_as_resolved": "0.65 eV"}}, "failed": {"barrier for electrons": "an error in a change of 1.63 eV, against a bar of 0.50 and 1.60 for predicting no change"}}, "known_limit": "Against 12 measured cases on GaN and SiC, ten of this method's conduction edges were within about 0.8 eV, as often high as low. MgO's was about 3 eV too low, and that of an oxide of Al and Ti 1.5 eV too high. So a change in the barrier for electrons between insulators was no better than predicting none. Where our DFT code holds a lanthanide's 4f shell in the core, it uses pslibrary's PAW files with an added f projector. That projector was set by agreement with VASP, so a repeat in VASP isn't wholly independent.", "caveats": ["The learned potential treated Tb as Y. DFT has Tb with its 4f shell in the core, so the edges leave out any 4f levels.", "By our own rule, a cell is partly crystallised if its cations' strongest Bragg peak is over half a perfect crystal's. Glassy ones have 0.15 to 0.4 of it, and some lie between.", "The hybrid's gaps of these glasses can miss those of real films by about 2 eV either way. Silica's is 9.9 eV against a measured 8.9 (Afanas'ev and Stesmans, 2000), and MgO's barriers on GaN are 2.3 eV for holes and 0.1 for electrons, against a measured 1.2 and 2.8 (Supardan and colleagues, 2019)."], "caution": "Some of these results are doubtful; see the notes after them.", "quench_ps": 13.8, "partly_crystallised": true, "strongest_bragg_peak_of_the_cations": 0.589, "barriers_ev": {"electrons": -0.188, "holes": 2.211}, "r2scan_gap_at_one_k_point_ev": 1.976, "largest_force_left_ev_angstrom": 0.057, "structure_from_learned_potential": {"lattice_angstrom": [[9.228, 5.328, 0.0], [-9.228, 5.328, 0.0], [0.0, 0.0, 45.087]], "sites_fractional": [["Si", 0.997, 0.503, 0.6088], ["Si", 0.1652, 0.8355, 0.5992], ["Si", 0.0008, 0.0115, 0.6087], ["Si", 0.1658, 0.3398, 0.6087], ["Si", 0.3381, 0.6732, 0.6083], ["Si", 0.3312, 0.1713, 0.6076], ["Si", 0.5033, 0.5064, 0.6083], ["Si", 0.6706, 0.8365, 0.6087], ["Si", 0.4967, 0.9999, 0.609], ["Si", 0.6638, 0.3353, 0.6099], ["Si", 0.8318, 0.6654, 0.6089], ["Si", 0.8296, 0.1697, 0.6084], ["C", 0.1668, 0.6684, 0.5939], ["C", 0.3324, 0.0035, 0.5936], ["C", 0.1666, 0.1729, 0.5939], ["C", 0.3337, 0.5044, 0.5943], ["C", 0.5031, 0.8375, 0.5942], ["C", 0.4989, 0.3358, 0.5942], ["C", 0.6698, 0.6705, 0.5939], ["C", 0.8335, 0.0042, 0.5938], ["C", 0.662, 0.1677, 0.5948], ["C", 0.8318, 0.5011, 0.5942], ["C", 0.9984, 0.8381, 0.595], ["C", 0.9989, 0.3375, 0.5944], ["Si", 0.1666, 0.6658, 0.5513], ["Si", 0.3343, 0.0015, 0.5511], ["Si", 0.1665, 0.1685, 0.5521], ["Si", 0.3336, 0.5005, 0.5524], ["Si", 0.5014, 0.8342, 0.5524], ["Si", 0.5001, 0.3341, 0.5524], ["Si", 0.6669, 0.6669, 0.5523], ["Si", 0.8332, 0.001, 0.5523], ["Si", 0.666, 0.1668, 0.5527], ["Si", 0.8322, 0.4993, 0.5525], ["Si", 0.9986, 0.8341, 0.5516], ["Si", 0.9995, 0.3338, 0.5525], ["C", 0.1667, 0.5, 0.5381], ["C", 0.3333, 0.8333, 0.5381], ["C", 0.1667, 1.0, 0.5381], ["C", 0.3333, 0.3333, 0.5381], ["C", 0.5, 0.6667, 0.5381], ["C", 0.5, 0.1667, 0.5381], ["C", 0.6667, 0.5, 0.5381], ["C", 0.8333, 0.8333, 0.5381], ["C", 0.6667, 1.0, 0.5381], ["C", 0.8333, 0.3333, 0.5381], ["C", 0.0, 0.6667, 0.5381], ["C", 0.0, 0.1667, 0.5381], ["Si", 0.1667, 0.5, 0.4961], ["Si", 0.3333, 0.8333, 0.4961], ["Si", 0.1667, 1.0, 0.4961], ["Si", 0.3333, 0.3333, 0.4961], ["Si", 0.5, 0.6667, 0.4961], ["Si", 0.5, 0.1667, 0.4961], ["Si", 0.6667, 0.5, 0.4961], ["Si", 0.8333, 0.8333, 0.4961], ["Si", 0.6667, 1.0, 0.4961], ["Si", 0.8333, 0.3333, 0.4961], ["Si", 0.0, 0.6667, 0.4961], ["Si", 0.0, 0.1667, 0.4961], ["C", 0.1667, 0.6667, 0.4821], ["C", 0.3333, 0.0, 0.4821], ["C", 0.1667, 0.1667, 0.4821], ["C", 0.3333, 0.5, 0.4821], ["C", 0.5, 0.8333, 0.4821], ["C", 0.5, 0.3333, 0.4821], ["C", 0.6667, 0.6667, 0.4821], ["C", 0.8333, 0.0, 0.4821], ["C", 0.6667, 0.1667, 0.4821], ["C", 0.8333, 0.5, 0.4821], ["C", 0.0, 0.8333, 0.4821], ["C", 0.0, 0.3333, 0.4821], ["Si", 0.1667, 0.6667, 0.4403], ["Si", 0.3333, 0.0, 0.4403], ["Si", 0.1667, 0.1667, 0.4403], ["Si", 0.3333, 0.5, 0.4403], ["Si", 0.5, 0.8333, 0.4403], ["Si", 0.5, 0.3333, 0.4403], ["Si", 0.6667, 0.6667, 0.4403], ["Si", 0.8333, 0.0, 0.4403], ["Si", 0.6667, 0.1667, 0.4403], ["Si", 0.8333, 0.5, 0.4403], ["Si", 0.0, 0.8333, 0.4403], ["Si", 0.0, 0.3333, 0.4403], ["C", 1.0, 0.5, 0.4264], ["C", 0.1667, 0.8333, 0.4264], ["C", 0.0, 0.0, 0.4264], ["C", 0.1667, 0.3333, 0.4264], ["C", 0.3333, 0.6667, 0.4264], ["C", 0.3333, 0.1667, 0.4264], ["C", 0.5, 0.5, 0.4264], ["C", 0.6667, 0.8333, 0.4264], ["C", 0.5, 1.0, 0.4264], ["C", 0.6667, 0.3333, 0.4264], ["C", 0.8333, 0.6667, 0.4264], ["C", 0.8333, 0.1667, 0.4264], ["Si", 1.0, 0.5, 0.3844], ["Si", 0.1667, 0.8333, 0.3844], ["Si", 0.0, 0.0, 0.3844], ["Si", 0.1667, 0.3333, 0.3844], ["Si", 0.3333, 0.6667, 0.3844], ["Si", 0.3333, 0.1667, 0.3844], ["Si", 0.5, 0.5, 0.3844], ["Si", 0.6667, 0.8333, 0.3844], ["Si", 0.5, 1.0, 0.3844], ["Si", 0.6667, 0.3333, 0.3844], ["Si", 0.8333, 0.6667, 0.3844], ["Si", 0.8333, 0.1667, 0.3844], ["C", 0.1667, 0.6667, 0.3704], ["C", 0.3333, 0.0, 0.3704], ["C", 0.1667, 0.1667, 0.3704], ["C", 0.3333, 0.5, 0.3704], ["C", 0.5, 0.8333, 0.3704], ["C", 0.5, 0.3333, 0.3704], ["C", 0.6667, 0.6667, 0.3704], ["C", 0.8333, 0.0, 0.3704], ["C", 0.6667, 0.1667, 0.3704], ["C", 0.8333, 0.5, 0.3704], ["C", 0.0, 0.8333, 0.3704], ["C", 0.0, 0.3333, 0.3704], ["H", 0.1667, 0.6667, 0.3467], ["H", 0.3333, 0.0, 0.3467], ["H", 0.1667, 0.1667, 0.3467], ["H", 0.3333, 0.5, 0.3467], ["H", 0.5, 0.8333, 0.3467], ["H", 0.5, 0.3333, 0.3467], ["H", 0.6667, 0.6667, 0.3467], ["H", 0.8333, 0.0, 0.3467], ["H", 0.6667, 0.1667, 0.3467], ["H", 0.8333, 0.5, 0.3467], ["H", 0.0, 0.8333, 0.3467], ["H", 0.0, 0.3333, 0.3467], ["Si", 0.993, 0.4959, 0.0003], ["Si", 0.1679, 0.8318, 0.0001], ["Si", 0.0003, 0.9981, 0.9985], ["Si", 0.1669, 0.3341, 0.9986], ["Si", 0.3303, 0.6648, 0.0007], ["Si", 0.334, 0.1661, 0.9986], ["Si", 0.5008, 0.5017, 0.0], ["Si", 0.6656, 0.8295, 0.0001], ["Si", 0.4998, 0.9964, 0.9995], ["Si", 0.6647, 0.3318, 0.0004], ["Si", 0.8316, 0.6631, 0.001], ["Si", 0.8298, 0.1637, 0.0003], ["C", 0.1628, 0.6634, 0.0141], ["C", 0.3342, 0.9998, 0.0132], ["C", 0.1663, 0.1659, 0.0125], ["C", 0.3318, 0.4988, 0.0137], ["C", 0.4993, 0.831, 0.0139], ["C", 0.4981, 0.3322, 0.0135], ["C", 0.6668, 0.6659, 0.0146], ["C", 0.8335, 0.9979, 0.0132], ["C", 0.6641, 0.1643, 0.014], ["C", 0.8299, 0.497, 0.0149], ["C", 0.0005, 0.8328, 0.0133], ["C", 0.9989, 0.3312, 0.0132], ["Si", 0.1658, 0.666, 0.0559], ["Si", 0.3337, 0.0003, 0.0555], ["Si", 0.1666, 0.1666, 0.0552], ["Si", 0.3328, 0.4995, 0.0557], ["Si", 0.5, 0.833, 0.0558], ["Si", 0.4994, 0.333, 0.0556], ["Si", 0.6665, 0.6665, 0.0561], ["Si", 0.8337, 0.9996, 0.0555], ["Si", 0.666, 0.1662, 0.0558], ["Si", 0.8327, 0.4994, 0.0563], ["Si", 0.0002, 0.8336, 0.0556], ["Si", 0.0001, 0.3331, 0.0555], ["C", 0.1667, 0.5, 0.0697], ["C", 0.3333, 0.8333, 0.0697], ["C", 0.1667, 1.0, 0.0697], ["C", 0.3333, 0.3333, 0.0697], ["C", 0.5, 0.6667, 0.0697], ["C", 0.5, 0.1667, 0.0697], ["C", 0.6667, 0.5, 0.0697], ["C", 0.8333, 0.8333, 0.0697], ["C", 0.6667, 1.0, 0.0697], ["C", 0.8333, 0.3333, 0.0697], ["C", 0.0, 0.6667, 0.0697], ["C", 0.0, 0.1667, 0.0697], ["Si", 0.1667, 0.5, 0.1117], ["Si", 0.3333, 0.8333, 0.1117], ["Si", 0.1667, 1.0, 0.1117], ["Si", 0.3333, 0.3333, 0.1117], ["Si", 0.5, 0.6667, 0.1117], ["Si", 0.5, 0.1667, 0.1117], ["Si", 0.6667, 0.5, 0.1117], ["Si", 0.8333, 0.8333, 0.1117], ["Si", 0.6667, 1.0, 0.1117], ["Si", 0.8333, 0.3333, 0.1117], ["Si", 0.0, 0.6667, 0.1117], ["Si", 0.0, 0.1667, 0.1117], ["C", 0.1667, 0.6667, 0.1257], ["C", 0.3333, 0.0, 0.1257], ["C", 0.1667, 0.1667, 0.1257], ["C", 0.3333, 0.5, 0.1257], ["C", 0.5, 0.8333, 0.1257], ["C", 0.5, 0.3333, 0.1257], ["C", 0.6667, 0.6667, 0.1257], ["C", 0.8333, 0.0, 0.1257], ["C", 0.6667, 0.1667, 0.1257], ["C", 0.8333, 0.5, 0.1257], ["C", 0.0, 0.8333, 0.1257], ["C", 0.0, 0.3333, 0.1257], ["Si", 0.1667, 0.6667, 0.1675], ["Si", 0.3333, 0.0, 0.1675], ["Si", 0.1667, 0.1667, 0.1675], ["Si", 0.3333, 0.5, 0.1675], ["Si", 0.5, 0.8333, 0.1675], ["Si", 0.5, 0.3333, 0.1675], ["Si", 0.6667, 0.6667, 0.1675], ["Si", 0.8333, 0.0, 0.1675], ["Si", 0.6667, 0.1667, 0.1675], ["Si", 0.8333, 0.5, 0.1675], ["Si", 0.0, 0.8333, 0.1675], ["Si", 0.0, 0.3333, 0.1675], ["C", 1.0, 0.5, 0.1814], ["C", 0.1667, 0.8333, 0.1814], ["C", 0.0, 0.0, 0.1814], ["C", 0.1667, 0.3333, 0.1814], ["C", 0.3333, 0.6667, 0.1814], ["C", 0.3333, 0.1667, 0.1814], ["C", 0.5, 0.5, 0.1814], ["C", 0.6667, 0.8333, 0.1814], ["C", 0.5, 1.0, 0.1814], ["C", 0.6667, 0.3333, 0.1814], ["C", 0.8333, 0.6667, 0.1814], ["C", 0.8333, 0.1667, 0.1814], ["Si", 1.0, 0.5, 0.2234], ["Si", 0.1667, 0.8333, 0.2234], ["Si", 0.0, 0.0, 0.2234], ["Si", 0.1667, 0.3333, 0.2234], ["Si", 0.3333, 0.6667, 0.2234], ["Si", 0.3333, 0.1667, 0.2234], ["Si", 0.5, 0.5, 0.2234], ["Si", 0.6667, 0.8333, 0.2234], ["Si", 0.5, 1.0, 0.2234], ["Si", 0.6667, 0.3333, 0.2234], ["Si", 0.8333, 0.6667, 0.2234], ["Si", 0.8333, 0.1667, 0.2234], ["C", 0.1667, 0.6667, 0.2374], ["C", 0.3333, 0.0, 0.2374], ["C", 0.1667, 0.1667, 0.2374], ["C", 0.3333, 0.5, 0.2374], ["C", 0.5, 0.8333, 0.2374], ["C", 0.5, 0.3333, 0.2374], ["C", 0.6667, 0.6667, 0.2374], ["C", 0.8333, 0.0, 0.2374], ["C", 0.6667, 0.1667, 0.2374], ["C", 0.8333, 0.5, 0.2374], ["C", 0.0, 0.8333, 0.2374], ["C", 0.0, 0.3333, 0.2374], ["H", 0.1667, 0.6667, 0.2611], ["H", 0.3333, 0.0, 0.2611], ["H", 0.1667, 0.1667, 0.2611], ["H", 0.3333, 0.5, 0.2611], ["H", 0.5, 0.8333, 0.2611], ["H", 0.5, 0.3333, 0.2611], ["H", 0.6667, 0.6667, 0.2611], ["H", 0.8333, 0.0, 0.2611], ["H", 0.6667, 0.1667, 0.2611], ["H", 0.8333, 0.5, 0.2611], ["H", 0.0, 0.8333, 0.2611], ["H", 0.0, 0.3333, 0.2611], ["O", 0.8559, 0.6837, 0.7071], ["Tb", 0.9162, 0.3668, 0.86], ["Tb", 0.1835, 0.9895, 0.9302], ["O", 0.6661, 0.3314, 0.9641], ["O", 0.907, 0.3601, 0.8059], ["O", 0.6799, 0.8369, 0.6448], ["Tb", 0.9489, 0.9075, 0.8064], ["O", 0.2099, 0.3574, 0.706], ["O", 0.8059, 0.9854, 0.9096], ["Tb", 0.9812, 0.1955, 0.9308], ["O", 0.7125, 0.1369, 0.7554], ["O", 0.3952, 0.6696, 0.7013], ["O", 0.6668, 0.3447, 0.6456], ["O", 0.2708, 0.0304, 0.7563], ["Tb", 0.4821, 0.0981, 0.8682], ["O", 0.001, 0.9937, 0.9611], ["O", 0.7311, 0.9344, 0.8057], ["Tb", 0.7836, 0.9767, 0.7477], ["Tb", 0.75, 0.4535, 0.8062], ["O", 0.3877, 0.2194, 0.7055], ["Tb", 0.3156, 0.0085, 0.6792], ["O", 0.1022, 0.6057, 0.8518], ["Tb", 0.2101, 0.2003, 0.8636], ["O", 0.1554, 0.1666, 0.9116], ["O", 0.1716, 0.7712, 0.6948], ["O", 0.3647, 0.4214, 0.8859], ["O", 0.2411, 0.9914, 0.881], ["O", 0.0857, 0.9887, 0.7028], ["Tb", 0.7345, 0.6161, 0.7485], ["Tb", 0.1928, 0.1766, 0.7357], ["O", 0.5387, 0.985, 0.9015], ["O", 0.3116, 0.3546, 0.7686], ["O", 0.8433, 0.6699, 0.645], ["O", 0.4281, 0.2588, 0.845], ["O", 0.4522, 0.0052, 0.8229], ["O", 0.5825, 0.2998, 0.9037], ["O", 0.0092, 0.7416, 0.9137], ["O", 0.3239, 0.6706, 0.9644], ["O", 0.5089, 0.5131, 0.6439], ["O", 0.7147, 0.3995, 0.7268], ["Tb", 0.6741, 0.114, 0.8046], ["Tb", 0.0499, 0.7818, 0.8642], ["O", 0.3321, 0.1651, 0.9616], ["Tb", 0.2995, 0.5719, 0.8625], ["O", 0.3077, 0.589, 0.8111], ["Tb", 0.6573, 0.1664, 0.9322], ["Tb", 0.9718, 0.2051, 0.6779], ["O", 0.7882, 0.9815, 0.6995], ["O", 0.9942, 0.1792, 0.7583], ["Tb", 0.7306, 0.9309, 0.864], ["Tb", 0.3396, 0.5444, 0.7413], ["O", 0.9774, 0.4931, 0.9641], ["Tb", 0.5404, 0.8702, 0.6776], ["Tb", 0.1291, 0.3245, 0.7971], ["O", 0.6639, 0.8218, 0.9636], ["Tb", 0.1823, 0.5808, 0.6794], ["O", 0.8276, 0.6572, 0.9649], ["Tb", 0.4948, 0.8124, 0.9329], ["Tb", 0.786, 0.4951, 0.9296], ["O", 0.8917, 0.3385, 0.9099], ["Tb", 0.0733, 0.8197, 0.7321], ["Tb", 0.8691, 0.848, 0.675], ["Tb", 0.533, 0.1796, 0.7363], ["O", 0.3393, 0.6856, 0.6439], ["O", 0.5521, 0.7004, 0.8548], ["O", 0.7907, 0.4892, 0.8535], ["O", 0.1394, 0.5144, 0.7614], ["O", 0.9115, 0.8867, 0.8551], ["O", 0.6902, 0.6128, 0.9082], ["O", 0.9574, 0.3921, 0.6992], ["Tb", 0.3628, 0.3571, 0.9333], ["O", 0.004, 0.5184, 0.6447], ["O", 0.6937, 0.6171, 0.8014], ["Tb", 0.9061, 0.3725, 0.7472], ["O", 0.7292, 0.1404, 0.8526], ["O", 0.5016, 0.507, 0.9643], ["O", 0.9187, 0.5853, 0.7699], ["O", 0.902, 0.8538, 0.7585], ["Tb", 0.586, 0.4863, 0.8694], ["Tb", 0.8205, 0.8105, 0.933], ["O", 0.821, 0.1593, 0.964], ["O", 0.5732, 0.2536, 0.7872], ["O", 0.4686, 0.9858, 0.6446], ["O", 0.576, 0.7034, 0.7545], ["O", 0.4872, 0.0105, 0.7048], ["O", 0.8281, 0.1729, 0.644], ["O", 0.0018, 0.0236, 0.6446], ["O", 0.1389, 0.1272, 0.8146], ["O", 0.112, 0.3378, 0.8509], ["Tb", 0.341, 0.1108, 0.8022], ["O", 0.1649, 0.3422, 0.6455], ["Tb", 0.8194, 0.4841, 0.6779], ["Tb", 0.119, 0.6335, 0.8019], ["Tb", 0.1404, 0.6453, 0.9357], ["O", 0.5053, 0.9901, 0.9629], ["O", 0.1002, 0.8267, 0.8146], ["O", 0.3231, 0.1633, 0.6437], ["Tb", 0.3571, 0.3509, 0.6714], ["Tb", 0.5497, 0.7012, 0.8042], ["O", 0.306, 0.6736, 0.9048], ["O", 0.1775, 0.8337, 0.9637], ["O", 0.1696, 0.3351, 0.9616]]}, "structure_after_r2scan": {"lattice_angstrom": [[9.228, 5.328, 0.0], [-9.228, 5.328, 0.0], [0.0, 0.0, 45.087]], "sites_fractional": [["Si", 0.9963, 0.5005, 0.608], ["Si", 0.1651, 0.834, 0.5997], ["Si", 0.0005, 0.0092, 0.6086], ["Si", 0.1656, 0.3381, 0.6087], ["Si", 0.3372, 0.6713, 0.6079], ["Si", 0.3314, 0.1712, 0.608], ["Si", 0.5027, 0.5042, 0.6083], ["Si", 0.6713, 0.8345, 0.6084], ["Si", 0.4975, 0.9982, 0.6088], ["Si", 0.6618, 0.332, 0.6091], ["Si", 0.8311, 0.6626, 0.6083], ["Si", 0.8289, 0.1681, 0.608], ["C", 0.1663, 0.6672, 0.5937], ["C", 0.3324, 0.0027, 0.5941], ["C", 0.1664, 0.1713, 0.5941], ["C", 0.3332, 0.5028, 0.5944], ["C", 0.5031, 0.8356, 0.5942], ["C", 0.4982, 0.3346, 0.594], ["C", 0.6691, 0.6684, 0.5937], ["C", 0.8335, 0.0029, 0.5938], ["C", 0.6617, 0.1659, 0.5943], ["C", 0.8309, 0.4986, 0.5939], ["C", 0.998, 0.8363, 0.5949], ["C", 0.9988, 0.3355, 0.5943], ["Si", 0.1665, 0.6658, 0.5512], ["Si", 0.334, 0.0012, 0.5513], ["Si", 0.1665, 0.1683, 0.5523], ["Si", 0.3335, 0.5002, 0.5525], ["Si", 0.5017, 0.8339, 0.5524], ["Si", 0.4997, 0.3338, 0.5524], ["Si", 0.6668, 0.6664, 0.5523], ["Si", 0.8333, 0.0008, 0.5523], ["Si", 0.6658, 0.1662, 0.5526], ["Si", 0.8319, 0.4987, 0.5523], ["Si", 0.9988, 0.8338, 0.5515], ["Si", 0.9995, 0.3333, 0.5524], ["C", 0.1667, 0.5, 0.5381], ["C", 0.3333, 0.8333, 0.5381], ["C", 0.1667, 1.0, 0.5381], ["C", 0.3333, 0.3333, 0.5381], ["C", 0.5, 0.6667, 0.5381], ["C", 0.5, 0.1667, 0.5381], ["C", 0.6667, 0.5, 0.5381], ["C", 0.8333, 0.8333, 0.5381], ["C", 0.6667, 1.0, 0.5381], ["C", 0.8333, 0.3333, 0.5381], ["C", 0.0, 0.6667, 0.5381], ["C", 0.0, 0.1667, 0.5381], ["Si", 0.1667, 0.5, 0.4961], ["Si", 0.3333, 0.8333, 0.4961], ["Si", 0.1667, 1.0, 0.4961], ["Si", 0.3333, 0.3333, 0.4961], ["Si", 0.5, 0.6667, 0.4961], ["Si", 0.5, 0.1667, 0.4961], ["Si", 0.6667, 0.5, 0.4961], ["Si", 0.8333, 0.8333, 0.4961], ["Si", 0.6667, 1.0, 0.4961], ["Si", 0.8333, 0.3333, 0.4961], ["Si", 0.0, 0.6667, 0.4961], ["Si", 0.0, 0.1667, 0.4961], ["C", 0.1667, 0.6667, 0.4821], ["C", 0.3333, 0.0, 0.4821], ["C", 0.1667, 0.1667, 0.4821], ["C", 0.3333, 0.5, 0.4821], ["C", 0.5, 0.8333, 0.4821], ["C", 0.5, 0.3333, 0.4821], ["C", 0.6667, 0.6667, 0.4821], ["C", 0.8333, 0.0, 0.4821], ["C", 0.6667, 0.1667, 0.4821], ["C", 0.8333, 0.5, 0.4821], ["C", 0.0, 0.8333, 0.4821], ["C", 0.0, 0.3333, 0.4821], ["Si", 0.1667, 0.6667, 0.4403], ["Si", 0.3333, 0.0, 0.4403], ["Si", 0.1667, 0.1667, 0.4403], ["Si", 0.3333, 0.5, 0.4403], ["Si", 0.5, 0.8333, 0.4403], ["Si", 0.5, 0.3333, 0.4403], ["Si", 0.6667, 0.6667, 0.4403], ["Si", 0.8333, 0.0, 0.4403], ["Si", 0.6667, 0.1667, 0.4403], ["Si", 0.8333, 0.5, 0.4403], ["Si", 0.0, 0.8333, 0.4403], ["Si", 0.0, 0.3333, 0.4403], ["C", 1.0, 0.5, 0.4264], ["C", 0.1667, 0.8333, 0.4264], ["C", 0.0, 0.0, 0.4264], ["C", 0.1667, 0.3333, 0.4264], ["C", 0.3333, 0.6667, 0.4264], ["C", 0.3333, 0.1667, 0.4264], ["C", 0.5, 0.5, 0.4264], ["C", 0.6667, 0.8333, 0.4264], ["C", 0.5, 1.0, 0.4264], ["C", 0.6667, 0.3333, 0.4264], ["C", 0.8333, 0.6667, 0.4264], ["C", 0.8333, 0.1667, 0.4264], ["Si", 1.0, 0.5, 0.3844], ["Si", 0.1667, 0.8333, 0.3844], ["Si", 0.0, 0.0, 0.3844], ["Si", 0.1667, 0.3333, 0.3844], ["Si", 0.3333, 0.6667, 0.3844], ["Si", 0.3333, 0.1667, 0.3844], ["Si", 0.5, 0.5, 0.3844], ["Si", 0.6667, 0.8333, 0.3844], ["Si", 0.5, 1.0, 0.3844], ["Si", 0.6667, 0.3333, 0.3844], ["Si", 0.8333, 0.6667, 0.3844], ["Si", 0.8333, 0.1667, 0.3844], ["C", 0.1667, 0.6667, 0.3704], ["C", 0.3333, 0.0, 0.3704], ["C", 0.1667, 0.1667, 0.3704], ["C", 0.3333, 0.5, 0.3704], ["C", 0.5, 0.8333, 0.3704], ["C", 0.5, 0.3333, 0.3704], ["C", 0.6667, 0.6667, 0.3704], ["C", 0.8333, 0.0, 0.3704], ["C", 0.6667, 0.1667, 0.3704], ["C", 0.8333, 0.5, 0.3704], ["C", 0.0, 0.8333, 0.3704], ["C", 0.0, 0.3333, 0.3704], ["H", 0.1667, 0.6667, 0.3467], ["H", 0.3333, 0.0, 0.3467], ["H", 0.1667, 0.1667, 0.3467], ["H", 0.3333, 0.5, 0.3467], ["H", 0.5, 0.8333, 0.3467], ["H", 0.5, 0.3333, 0.3467], ["H", 0.6667, 0.6667, 0.3467], ["H", 0.8333, 0.0, 0.3467], ["H", 0.6667, 0.1667, 0.3467], ["H", 0.8333, 0.5, 0.3467], ["H", 0.0, 0.8333, 0.3467], ["H", 0.0, 0.3333, 0.3467], ["Si", 0.9945, 0.4957, 0.0007], ["Si", 0.1688, 0.8303, 0.0002], ["Si", 0.0027, 0.9978, 0.9987], ["Si", 0.1681, 0.3337, 0.999], ["Si", 0.3313, 0.6644, 0.0012], ["Si", 0.3359, 0.166, 0.9988], ["Si", 0.5027, 0.5026, 0.0003], ["Si", 0.6688, 0.8297, 0.0006], ["Si", 0.5008, 0.9955, 0.9997], ["Si", 0.666, 0.3312, 0.0005], ["Si", 0.8329, 0.662, 0.0012], ["Si", 0.8324, 0.1635, 0.0004], ["C", 0.1641, 0.6631, 0.0144], ["C", 0.3351, 0.9992, 0.0131], ["C", 0.1681, 0.1658, 0.0125], ["C", 0.3331, 0.4985, 0.0139], ["C", 0.5011, 0.8306, 0.014], ["C", 0.4997, 0.3325, 0.0135], ["C", 0.6686, 0.6657, 0.0149], ["C", 0.8359, 0.9981, 0.0134], ["C", 0.6659, 0.1639, 0.0138], ["C", 0.831, 0.4963, 0.015], ["C", 0.0017, 0.8319, 0.0133], ["C", 0.0004, 0.3311, 0.0134], ["Si", 0.1658, 0.6659, 0.056], ["Si", 0.3338, 0.0002, 0.0554], ["Si", 0.1668, 0.1665, 0.0552], ["Si", 0.3329, 0.4994, 0.0557], ["Si", 0.5004, 0.8329, 0.0558], ["Si", 0.4997, 0.333, 0.0555], ["Si", 0.6668, 0.6664, 0.0562], ["Si", 0.8341, 0.9995, 0.0556], ["Si", 0.6663, 0.1661, 0.0557], ["Si", 0.8327, 0.4992, 0.0563], ["Si", 0.0004, 0.8334, 0.0555], ["Si", 0.0003, 0.333, 0.0556], ["C", 0.1667, 0.5, 0.0697], ["C", 0.3333, 0.8333, 0.0697], ["C", 0.1667, 1.0, 0.0697], ["C", 0.3333, 0.3333, 0.0697], ["C", 0.5, 0.6667, 0.0697], ["C", 0.5, 0.1667, 0.0697], ["C", 0.6667, 0.5, 0.0697], ["C", 0.8333, 0.8333, 0.0697], ["C", 0.6667, 1.0, 0.0697], ["C", 0.8333, 0.3333, 0.0697], ["C", 0.0, 0.6667, 0.0697], ["C", 0.0, 0.1667, 0.0697], ["Si", 0.1667, 0.5, 0.1117], ["Si", 0.3333, 0.8333, 0.1117], ["Si", 0.1667, 1.0, 0.1117], ["Si", 0.3333, 0.3333, 0.1117], ["Si", 0.5, 0.6667, 0.1117], ["Si", 0.5, 0.1667, 0.1117], ["Si", 0.6667, 0.5, 0.1117], ["Si", 0.8333, 0.8333, 0.1117], ["Si", 0.6667, 1.0, 0.1117], ["Si", 0.8333, 0.3333, 0.1117], ["Si", 0.0, 0.6667, 0.1117], ["Si", 0.0, 0.1667, 0.1117], ["C", 0.1667, 0.6667, 0.1257], ["C", 0.3333, 0.0, 0.1257], ["C", 0.1667, 0.1667, 0.1257], ["C", 0.3333, 0.5, 0.1257], ["C", 0.5, 0.8333, 0.1257], ["C", 0.5, 0.3333, 0.1257], ["C", 0.6667, 0.6667, 0.1257], ["C", 0.8333, 0.0, 0.1257], ["C", 0.6667, 0.1667, 0.1257], ["C", 0.8333, 0.5, 0.1257], ["C", 0.0, 0.8333, 0.1257], ["C", 0.0, 0.3333, 0.1257], ["Si", 0.1667, 0.6667, 0.1675], ["Si", 0.3333, 0.0, 0.1675], ["Si", 0.1667, 0.1667, 0.1675], ["Si", 0.3333, 0.5, 0.1675], ["Si", 0.5, 0.8333, 0.1675], ["Si", 0.5, 0.3333, 0.1675], ["Si", 0.6667, 0.6667, 0.1675], ["Si", 0.8333, 0.0, 0.1675], ["Si", 0.6667, 0.1667, 0.1675], ["Si", 0.8333, 0.5, 0.1675], ["Si", 0.0, 0.8333, 0.1675], ["Si", 0.0, 0.3333, 0.1675], ["C", 1.0, 0.5, 0.1814], ["C", 0.1667, 0.8333, 0.1814], ["C", 0.0, 0.0, 0.1814], ["C", 0.1667, 0.3333, 0.1814], ["C", 0.3333, 0.6667, 0.1814], ["C", 0.3333, 0.1667, 0.1814], ["C", 0.5, 0.5, 0.1814], ["C", 0.6667, 0.8333, 0.1814], ["C", 0.5, 1.0, 0.1814], ["C", 0.6667, 0.3333, 0.1814], ["C", 0.8333, 0.6667, 0.1814], ["C", 0.8333, 0.1667, 0.1814], ["Si", 1.0, 0.5, 0.2234], ["Si", 0.1667, 0.8333, 0.2234], ["Si", 0.0, 0.0, 0.2234], ["Si", 0.1667, 0.3333, 0.2234], ["Si", 0.3333, 0.6667, 0.2234], ["Si", 0.3333, 0.1667, 0.2234], ["Si", 0.5, 0.5, 0.2234], ["Si", 0.6667, 0.8333, 0.2234], ["Si", 0.5, 1.0, 0.2234], ["Si", 0.6667, 0.3333, 0.2234], ["Si", 0.8333, 0.6667, 0.2234], ["Si", 0.8333, 0.1667, 0.2234], ["C", 0.1667, 0.6667, 0.2374], ["C", 0.3333, 0.0, 0.2374], ["C", 0.1667, 0.1667, 0.2374], ["C", 0.3333, 0.5, 0.2374], ["C", 0.5, 0.8333, 0.2374], ["C", 0.5, 0.3333, 0.2374], ["C", 0.6667, 0.6667, 0.2374], ["C", 0.8333, 0.0, 0.2374], ["C", 0.6667, 0.1667, 0.2374], ["C", 0.8333, 0.5, 0.2374], ["C", 0.0, 0.8333, 0.2374], ["C", 0.0, 0.3333, 0.2374], ["H", 0.1667, 0.6667, 0.2611], ["H", 0.3333, 0.0, 0.2611], ["H", 0.1667, 0.1667, 0.2611], ["H", 0.3333, 0.5, 0.2611], ["H", 0.5, 0.8333, 0.2611], ["H", 0.5, 0.3333, 0.2611], ["H", 0.6667, 0.6667, 0.2611], ["H", 0.8333, 0.0, 0.2611], ["H", 0.6667, 0.1667, 0.2611], ["H", 0.8333, 0.5, 0.2611], ["H", 0.0, 0.8333, 0.2611], ["H", 0.0, 0.3333, 0.2611], ["O", 0.8609, 0.6671, 0.707], ["Tb", 0.9283, 0.3673, 0.8606], ["Tb", 0.1944, 0.9867, 0.93], ["O", 0.6668, 0.3283, 0.964], ["O", 0.9232, 0.3528, 0.8051], ["O", 0.6829, 0.8337, 0.6446], ["Tb", 0.9678, 0.9255, 0.8029], ["O", 0.1839, 0.328, 0.7073], ["O", 0.8091, 0.9821, 0.9088], ["Tb", 0.9861, 0.1922, 0.9302], ["O", 0.7332, 0.1332, 0.7539], ["O", 0.3979, 0.6192, 0.6969], ["O", 0.6584, 0.3343, 0.6449], ["O", 0.2749, 0.0133, 0.7564], ["Tb", 0.5017, 0.0946, 0.8677], ["O", 0.0075, 0.9942, 0.9612], ["O", 0.7347, 0.9186, 0.8061], ["Tb", 0.7766, 0.9503, 0.7472], ["Tb", 0.7251, 0.4225, 0.8077], ["O", 0.3894, 0.2114, 0.7062], ["Tb", 0.3186, 0.0043, 0.6781], ["O", 0.1139, 0.6037, 0.8519], ["Tb", 0.2343, 0.1977, 0.8642], ["O", 0.1619, 0.1612, 0.9115], ["O", 0.1831, 0.7608, 0.6926], ["O", 0.3777, 0.4144, 0.8853], ["O", 0.2524, 0.9912, 0.8789], ["O", 0.0925, 0.9698, 0.7027], ["Tb", 0.7279, 0.5982, 0.7485], ["Tb", 0.1929, 0.1606, 0.7364], ["O", 0.5355, 0.9754, 0.9029], ["O", 0.304, 0.3537, 0.7665], ["O", 0.843, 0.6627, 0.6443], ["O", 0.4598, 0.2594, 0.8436], ["O", 0.4699, 0.9792, 0.824], ["O", 0.6038, 0.2971, 0.9024], ["O", 0.0193, 0.744, 0.9128], ["O", 0.3241, 0.6689, 0.965], ["O", 0.5081, 0.5098, 0.6438], ["O", 0.709, 0.3858, 0.7266], ["Tb", 0.6926, 0.1046, 0.8038], ["Tb", 0.0541, 0.7779, 0.8628], ["O", 0.3365, 0.1667, 0.9617], ["Tb", 0.3052, 0.564, 0.8624], ["O", 0.2981, 0.5691, 0.808], ["Tb", 0.6621, 0.1607, 0.933], ["Tb", 0.9658, 0.1895, 0.6772], ["O", 0.7956, 0.9708, 0.6996], ["O", 0.9975, 0.1187, 0.7687], ["Tb", 0.737, 0.9203, 0.8626], ["Tb", 0.332, 0.5419, 0.7416], ["O", 0.9788, 0.4923, 0.9645], ["Tb", 0.5266, 0.8435, 0.6755], ["Tb", 0.1342, 0.3067, 0.8], ["O", 0.6733, 0.8241, 0.9641], ["Tb", 0.1749, 0.5588, 0.6783], ["O", 0.83, 0.6541, 0.9652], ["Tb", 0.4995, 0.8038, 0.934], ["Tb", 0.7934, 0.491, 0.9299], ["O", 0.9107, 0.3474, 0.9104], ["Tb", 0.0797, 0.7984, 0.7311], ["Tb", 0.8735, 0.8376, 0.675], ["Tb", 0.5309, 0.1601, 0.7362], ["O", 0.3364, 0.6824, 0.6436], ["O", 0.555, 0.6894, 0.8539], ["O", 0.8112, 0.4979, 0.8524], ["O", 0.1394, 0.5561, 0.7538], ["O", 0.9165, 0.8804, 0.8521], ["O", 0.6996, 0.6118, 0.908], ["O", 0.9499, 0.3804, 0.6981], ["Tb", 0.3624, 0.3588, 0.9342], ["O", 0.0024, 0.5124, 0.644], ["O", 0.6488, 0.5664, 0.7996], ["Tb", 0.8984, 0.3743, 0.7456], ["O", 0.7419, 0.1394, 0.8526], ["O", 0.505, 0.5119, 0.9645], ["O", 0.8908, 0.556, 0.7731], ["O", 0.8973, 0.8249, 0.7581], ["Tb", 0.5996, 0.4888, 0.8686], ["Tb", 0.8285, 0.8097, 0.9335], ["O", 0.8278, 0.1587, 0.9641], ["O", 0.5682, 0.2157, 0.7862], ["O", 0.4704, 0.9804, 0.6445], ["O", 0.5771, 0.7084, 0.7536], ["O", 0.4844, 0.9893, 0.705], ["O", 0.8244, 0.1706, 0.6436], ["O", 0.0017, 0.0185, 0.6448], ["O", 0.1682, 0.1274, 0.8168], ["O", 0.1213, 0.3295, 0.8519], ["Tb", 0.3399, 0.0673, 0.8036], ["O", 0.1648, 0.342, 0.6458], ["Tb", 0.8165, 0.4721, 0.676], ["Tb", 0.1068, 0.6161, 0.8009], ["Tb", 0.1427, 0.6373, 0.9354], ["O", 0.5061, 0.9869, 0.9631], ["O", 0.1153, 0.828, 0.8122], ["O", 0.3239, 0.1665, 0.6442], ["Tb", 0.3565, 0.3546, 0.6731], ["Tb", 0.5433, 0.6892, 0.8034], ["O", 0.3127, 0.6492, 0.9062], ["O", 0.1778, 0.8283, 0.9637], ["O", 0.1714, 0.3345, 0.9618]]}, "definitions": "The barrier for holes is the channel's valence edge less the insulator's, and that for electrons is the insulator's conduction edge less the channel's. By our own rule, the glass's valence edge passes over one filled level for every 20 anions, which in oxides usually puts it 0.2 to 0.7 eV under the highest, and with nitrogen can put it further. Its conduction edge passes over up to as many empty levels that are spread over fewer than ten atoms.", "notes_on_the_results": {"caveats": ["Half or more of this design's stacks partly crystallised, so its mean barriers aren't those of a wholly amorphous insulator."]}, "run_times": ["r²SCAN and HSE06 on the channel's crystal in our DFT code (8 atoms): 8 s on 16 vCPUs (Intel Xeon).", "melt, quench and vibrations of the glass with PET-MAD, 6 runs (95 atoms): 2,027 to 2,539 s each on 4 vCPUs (AMD EPYC).", "r²SCAN relaxation of the glass in our DFT code, 6 runs (95 atoms): 109 to 561 s each on 16 vCPUs (AMD EPYC, Intel Xeon).", "levels of the glass in our DFT code, once with HSE06 and twice with dielectric-dependent PBE0, 6 runs (95 atoms): 208 to 405 s each on 16 vCPUs (AMD EPYC).", "melt and quench of the insulator on the channel with PET-MAD, 10 runs (270 atoms): 824 to 5,492 s each on 16 vCPUs (AMD EPYC, Intel Xeon).", "r²SCAN relaxation of the stack in our DFT code, 10 runs (366 atoms): 248 to 428 s each on 16 vCPUs (AMD EPYC, Intel Xeon)."]}